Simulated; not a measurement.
{"material": "amorphous Sb₂₄S₇₆", "nominal_atomic_percent": {"S": 76.0, "Sb": 24.0}, "how_its_cells_were_made": "A learned potential (a NEP) cooled 6 melts of about 100 atoms (starting temperature 1200 K) at 0.7 K/ps, under 0.3 GPa, and another, PET-MAD, annealed them. VASP, in r²SCAN+rVV10 without spin, then relaxed each glass's atoms and volume at 0 K. The melts were cooled under a load, which was chosen to bring six trial glasses near their measured densities. So fast a quench leaves more disorder than a real glass has, and the composition may really crystallise or unmix.", "cell": "Number 6 of 6. One cell's values scatter about the glass's.", "atoms_in_the_cell": {"S": 76, "Sb": 24}, "structure": {"method": "A learned potential's quench, last relaxed in r²SCAN+rVV10 by our DFT code.", "cubic_cell_side_angstrom": 13.934, "positions_angstrom": {"S": [[4.76, 12.78, 2.02], [11.65, 5.1, 13.8], [0.12, 4.36, 2.17], [5.68, 11.23, 3.03], [1.52, 12.2, 3.22], [5.22, 8.89, 11.0], [12.09, 4.15, 8.95], [7.47, 13.79, 4.06], [0.66, 0.69, 11.72], [2.98, 4.97, 0.32], [1.34, 3.74, 6.54], [11.66, 0.77, 10.4], [0.05, 6.81, 7.31], [11.48, 8.59, 5.52], [8.87, 7.24, 10.92], [11.75, 10.97, 10.74], [9.48, 0.09, 12.94], [9.05, 10.04, 12.87], [6.88, 7.26, 0.85], [8.31, 8.11, 7.06], [8.04, 11.17, 11.59], [12.98, 1.22, 7.35], [2.06, 9.87, 0.34], [1.77, 7.91, 13.93], [13.66, 4.93, 0.16], [9.91, 2.32, 4.29], [0.45, 1.66, 4.08], [9.14, 2.89, 0.64], [2.62, 6.74, 10.65], [13.9, 10.65, 7.19], [12.16, 13.01, 5.31], [2.91, 8.78, 7.74], [12.94, 10.0, 12.05], [9.3, 3.43, 11.1], [3.95, 11.78, 9.87], [4.27, 0.78, 12.33], [4.49, 0.69, 5.09], [11.53, 8.3, 8.93], [7.96, 0.25, 9.83], [9.0, 11.09, 0.78], [5.97, 9.08, 0.5], [1.92, 1.24, 0.98], [12.04, 12.79, 3.32], [13.47, 12.43, 0.38], [6.17, 1.34, 3.92], [5.57, 13.18, 12.77], [4.3, 2.19, 6.39], [12.14, 4.88, 5.26], [3.18, 6.81, 1.2], [6.17, 8.7, 9.19], [4.79, 4.39, 13.45], [11.91, 7.29, 2.37], [1.01, 5.88, 3.14], [2.78, 5.27, 9.23], [10.35, 11.91, 8.31], [5.7, 2.82, 9.31], [4.97, 9.46, 2.27], [5.57, 3.13, 0.94], [2.07, 11.18, 10.53], [5.49, 5.03, 3.65], [12.08, 8.33, 12.77], [8.94, 7.35, 0.81], [6.24, 13.51, 0.77], [1.28, 8.77, 4.22], [6.73, 4.31, 2.16], [2.44, 0.37, 8.78], [4.51, 7.05, 11.5], [8.68, 4.45, 7.8], [8.9, 5.93, 4.55], [9.37, 11.27, 5.03], [6.83, 11.57, 7.34], [12.19, 1.87, 1.47], [6.09, 1.88, 7.57], [10.66, 10.38, 1.64], [5.63, 5.6, 6.87], [3.56, 12.71, 8.11]], "Sb": [[8.69, 9.2, 9.38], [11.14, 2.66, 13.11], [2.08, 10.32, 5.97], [11.28, 6.82, 10.81], [2.37, 6.03, 6.84], [10.64, 4.47, 3.33], [0.2, 10.54, 1.96], [7.05, 4.17, 5.48], [9.78, 8.36, 2.97], [8.78, 12.99, 6.74], [0.32, 2.92, 8.6], [2.24, 13.47, 13.17], [7.4, 9.98, 5.58], [6.73, 5.18, 9.03], [0.13, 0.11, 2.18], [0.48, 13.08, 9.82], [7.79, 1.57, 11.96], [10.42, 6.61, 6.7], [9.97, 1.0, 2.2], [13.19, 7.13, 4.52], [9.94, 12.94, 10.63], [0.54, 0.02, 5.84], [10.33, 2.37, 9.01], [0.58, 8.83, 8.75]]}}, "density": {"method": "The volume that VASP's r²SCAN+rVV10 gave after the learned potential's quench.", "known_error": "It was about 4% under the measured density in 32 chalcogenide glasses and films.", "g_per_cm3": 3.29}, "thermal_conductivity": {"method": "Calculated by the harmonic theory of Allen and Feldman, in r²SCAN+rVV10 without spin, by our plane-wave PAW DFT code. That relaxed the cell's atoms again at its volume, to 0.003 eV/Å, and found its force constants by perturbation theory, at 300 eV and Γ. They were interpolated to 4×4×4 wavevectors. The long-ranged forces of the Born charges are left out in this cell, where the filled and empty levels at that k-point, which may be a defect's, lie within 0.5 eV, and the levels there are smeared by 0.05 eV. A mode's diffusivity sums its couplings to the others by the heat flux, and we gave that sum's delta function a Gaussian's standard deviation of 0.53 meV, which is four spacings of the lower half of the modes. The modes have Bose–Einstein statistics, and the structure is frozen at every temperature. Anharmonicity, the long free paths of sound waves, any electrons' heat and a film's interfaces are left out.", "known_error": "It usually reads low, and it failed its check on changes. For about 35 chalcogenide glasses and films at room temperature, it gave a median of about 0.75 of the measured value, and 0.6 to 1.15 for eight in ten. Most bulk selenides read about 0.7, as did Ge₂Sb₂Te₅, the best-measured film, while one laboratory's films and two Te-rich glasses mostly read high. It followed the changes among bulk Ge–Ga–Se glasses, but among like tellurides it did worse than assuming none. Other temperatures are unchecked, and many such glasses soften or crystallise below 600 K.", "at_300_k_w_per_m_k": 0.17, "along_x_y_and_z_at_300_k_w_per_m_k": [0.15, 0.176, 0.183], "by_temperature_w_per_m_k": {"100 K": 0.145, "150 K": 0.158, "200 K": 0.164, "250 K": 0.168, "300 K": 0.17, "400 K": 0.172, "500 K": 0.173, "600 K": 0.174}}, "run_times": ["r²SCAN+rVV10 relaxation, perturbation theory and Allen–Feldman sums in our DFT code (100 atoms): 569 s on 16 vCPUs (AMD EPYC)."]}